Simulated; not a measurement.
{"material": "amorphous In₅₉Sn₄₁ oxide", "nominal_atomic_percent": {"In": 21.81, "O": 63.03, "Sn": 15.16}, "how_its_cells_were_made": "The learned potential PET-MAD-S 1.6 cooled 6 melts of about 100 atoms (starting temperature 3400 to 4000 K) at 79 to 250 K/ps, with its pressure corrected to DFT's, to 45% of their starting temperature, and then to 300 K in a few ps. VASP, in r²SCAN+rVV10 without spin, then relaxed each glass's atoms and volume at 0 K. Springs kept the hot anions from pairing. So fast a quench leaves more disorder than a real glass has, and the composition may really crystallise or unmix.", "cells": 6, "density": {"method": "The volume that VASP's r²SCAN+rVV10 gave after the learned potential's quench.", "known_error": "It was 4% from the measured density (root mean square) in 45 oxide glasses and dense films.", "g_per_cm3": 6.75}, "thermal_conductivity": {"method": "Calculated by the harmonic theory of Allen and Feldman, in r²SCAN+rVV10 without spin, by our plane-wave PAW DFT code. That relaxed each cell's atoms again at its volume, to 0.003 eV/Å, and found its force constants by perturbation theory, at 500 eV and Γ. They were interpolated to 4×4×4 wavevectors, with the long-ranged forces of the Born charges. A mode's diffusivity sums its couplings to the others by the heat flux, and we gave that sum's delta function a Gaussian's standard deviation of 1 to 1.1 meV, which is four spacings of the lower half of the modes. The modes have Bose–Einstein statistics, and the structure is frozen at every temperature. Anharmonicity, the long free paths of sound waves, any electrons' heat and a film's interfaces are left out.", "known_error": "It usually reads low, and it failed its check on films. For about 55 bulk oxide glasses at room temperature, it gave a median 0.8 of the measured value, and 0.65 to 1.1 for eight in ten. About a quarter of those were measured as diffusivities, which we multiplied by our own heat capacities. For 19 oxide and nitride films the median was 0.8 too, but that range was 0.5 to 1.6, and it predicted the changes between one laboratory's films no better than assuming none. In–Zn and In–Ga–Zn oxides read 0.45 to 0.75, and no oxide of Hf or Zr could be checked. Other temperatures are nearly unchecked, and the cold values can be much lower still, as Si₃N₄'s was at 100 K.", "numerical_tests": "In tests on three to fourteen oxide cells each, other k-points, a higher cutoff or HSE06 moved the value at 300 K by under 2%. Twice the atoms moved Al₂O₃'s by 2%, and SiO₂'s by −1 ± 8%. VASP's force constants, with our own sum, agreed within 3% in two cells.", "cautions": ["Some of these results are doubtful; see the notes after them."], "at_300_k_w_per_m_k": 0.796, "its_standard_error_over_the_cells": 0.007, "by_cell_at_300_k_w_per_m_k": {"1": 0.778, "2": 0.787, "3": 0.785, "4": 0.811, "5": 0.82, "6": 0.795}, "thermal_diffusivity_at_300_k_mm2_per_s": 0.324, "by_temperature_w_per_m_k": {"100 K": 0.441, "150 K": 0.582, "200 K": 0.68, "250 K": 0.749, "300 K": 0.796, "400 K": 0.854, "500 K": 0.885, "600 K": 0.903}, "notes_on_the_results": {"cautions": ["In cell 1, some interpolated modes away from Γ are imaginary, and are left out."]}}, "minimum_thermal_conductivity": {"method": "Cahill and Pohl's formula, for comparison, with the speeds of sound from Voigt's averages of VASP's r²SCAN+rVV10 elastic constants. For those a learned potential proposed how the ions follow a strain.", "known_error": "For about 75 oxides and nitrides, the value at 300 K was a median 1.0 times the measured one, and 0.7 to 1.6 for eight in ten. Such cells' Young's moduli average about a fifth under the measured ones, so the speeds are probably a tenth low.", "longitudinal_and_transverse_speeds_km_per_s": [5.08, 2.55], "at_300_k_w_per_m_k": 0.91, "at_high_temperature_w_per_m_k": 1.0}, "thermodynamics": {"method": "Our harmonic sums over the same r²SCAN+rVV10 modes of our DFT code, at constant volume.", "known_error": "They weren't checked against measurements. They leave out anharmonicity, expansion, the glass transition and the configurational entropy.", "heat_capacity_j_per_g_k": {"100 K": 0.16, "150 K": 0.235, "200 K": 0.292, "250 K": 0.334, "300 K": 0.365, "400 K": 0.403, "500 K": 0.424, "600 K": 0.437}, "vibrational_entropy_at_300_k_j_per_k_and_mole_of_atoms": 21.3, "zero_point_energy_mev_per_atom": 63.8}, "vibrations": {"method": "Our sums over the same harmonic r²SCAN+rVV10 modes and Allen–Feldman diffusivities of our DFT code, with the cells pooled. A participation ratio is 1 where all atoms share a mode's energy equally.", "known_error": "They weren't checked against measurements. In four cells of various glasses, VASP's wavenumbers agreed within about 5 cm⁻¹ (root mean square). So small a cell describes the lowest band poorly, and overstates a localised mode's participation ratio.", "columns": ["per cent of the modes", "their mean diffusivity in mm²/s", "per cent of the conductivity at 300 K", "their mean participation ratio at Γ", "per cent of the infrared intensity at Γ, by the Born charges of every cell"], "by_wavenumber_per_cm": {"0 to 50": [1.8, 0.87, 6.3, 0.17, 0.3], "50 to 100": [8.7, 0.495, 16.9, 0.27, 1.3], "100 to 150": [11.3, 0.43, 18.8, 0.31, 1.9], "150 to 200": [10.0, 0.378, 14.2, 0.37, 4.4], "200 to 250": [9.0, 0.284, 9.3, 0.37, 6.1], "250 to 300": [7.5, 0.216, 5.6, 0.35, 8.4], "300 to 350": [6.2, 0.198, 4.0, 0.29, 9.1], "350 to 400": [6.0, 0.225, 4.2, 0.26, 13.0], "400 to 450": [6.1, 0.272, 4.7, 0.27, 16.0], "450 to 500": [7.0, 0.288, 5.3, 0.29, 13.2], "500 to 550": [6.6, 0.27, 4.3, 0.27, 8.9], "550 to 600": [6.0, 0.229, 3.0, 0.25, 5.7], "600 to 650": [5.2, 0.196, 2.0, 0.19, 4.8], "650 to 700": [4.4, 0.126, 1.0, 0.13, 3.4], "700 to 750": [2.9, 0.08, 0.4, 0.07, 2.6], "750 to 800": [1.1, 0.025, 0.0, 0.03, 0.9], "800 to 850": [0.1, 0.015, 0.0, 0.02, 0.1]}}, "dielectric_response": {"method": "Perturbation theory in r²SCAN+rVV10 by our DFT code, on a shifted 2×2×2 mesh, with the ions' part from the harmonic modes at Γ. One soft mode can dominate that part in a cell, so these are medians over every cell.", "known_error": "These weren't themselves checked against measurements. In 356 oxide cells both constants were a median 2% above those of a method in VASP, whose static constant erred by about 25% against measured oxides. That one was 1.6 to 1.8 times too high for five of nine films with much La or Zr, and only 0.4 to 0.6 of the four highest measured constants, those of Nb₂O₅, SrTa₂O₆, LaLuO₃ and a bismuth borate.", "electronic_dielectric_constant": 4.43, "static_dielectric_constant": 16.1, "mean_born_charges_e": {"In": 3.34, "O": -2.12, "Sn": 4.01}}, "notes_on_the_results": {"remarks": ["3 of the 6 melts showed Bragg peaks at first, and ended amorphous only when cooled again, faster."]}, "run_times": ["r²SCAN+rVV10 relaxation, perturbation theory with a field and Allen–Feldman sums in our DFT code, 6 runs (100 to 103 atoms): 543 to 726 s each on 16 vCPUs (AMD EPYC)."]}